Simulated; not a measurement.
{"formula": "CdZnS2", "space_group": "Pmc2_1", "property": "point defect", "of": {"defect": "Pr on Cd's site"}, "method": {"name": "HSE06 supercell at one k-point, with the atoms held where r²SCAN left them after a search in PBEsol, and corrected for its size, with the 4f electrons of Pr held in the core, as many as Pr³⁺ has", "program": "VASP 6.6.1, with our DFT code for the band gap and the permittivities, and pydefect 0.10.1 for the correction", "known_error": "This sort of defect wasn't checked systematically, but donors' levels deeper than 0.1 eV were 0.3 eV from measured ones on average, and anion vacancies' 0.5 eV; any level at which the 4f shell of Pr gains or loses an electron is missing, and so is any charge that needs one."}, "notes": ["Charges from +1 to −1 were calculated, in a supercell of 48 atoms whose images lie 9.5 Å apart. There, at one mean-value k-point, away from Γ, VASP relaxed eleven defect structures with PBEsol, and then, with r²SCAN, the best at each charge that the defect held. A relaxation stops, often at its first step in the second functional, once it is predicted to gain under 4 meV more in the first or 8 meV in the second, and that gain is counted. One that runs out of steps may have up to 50 meV left. The size correction (after Kumagai and Oba) uses a static permittivity of 8.6 to 9.1 by axis.", "Only the nearest neighbours are listed, so longer bonds may be left out.", "The remaining notes are on the crystal's structure and ground state.", "The gap in r²SCAN is typically 20 to 30% too narrow, by our tests."], "caution": "Some of these results are doubtful; see the notes after them.", "values": {"host_band_gap_eV": 2.62, "stable_charges": [1, 0], "transition_levels": [{"charges": "+1/0", "above_valence_band_eV": 2.58, "below_conduction_band_eV": 0.03, "kind": "shallow donor"}]}, "structure": {"cell": {"a": 3.951, "b": 6.937, "c": 6.516}, "sites": [["Cd", "2a", 0, 0.1718, 0], ["Zn", "2b", 0.5, 0.338, 0.4961], ["S", "2a", 0, 0.1803, 0.3903], ["S", "2b", 0.5, 0.3533, 0.8548]], "relaxed_in": "r²SCAN", "starting_structure": "a calculated one from the Alexandria database"}, "ground_state": {"method": "r²SCAN", "program": "our DFT code", "energy_above_hull_meV_per_atom": 13, "magnetic_order": "none"}, "notes_on_the_results": {"notes": ["VASP then ran HSE06 on two of the defect's structures and on the perfect cell, with the atoms held. Those are the states that were stable in r²SCAN or might become so, and the hybrid hasn't tested any other charge. The valence-band top is the perfect cell's highest level, moved by r²SCAN's step from its k-point to the true top, and the gap of 2.6 eV is HSE06's by our DFT code.", "As the Fermi level rises through the gap, the defect's charge goes from +1 to 0. (+1/0) is shallow: no deeper state of its electron was found, and a hydrogen-like model with a calculated band mass of 0.19 free-electron masses binds it by roughly 0.033 eV. No negative state was found to be stable in the gap.", "Counting from the valence-band top, the study from r²SCAN's energies, in the same gap, has (+1/0) shallow, about 0.033 eV from the conduction-band bottom by a hydrogen-like model.", "At a charge of +1, it has 4 S at 2.69 to 2.73 Å, where Cd had 4 S at 2.54 Å.", "In HSE06 some of the charge is in a band at a charge of 0, so that state is left out.", "The 4f electrons of Pr are held in the core, so any band edge, level or trapping that they would bring is left out. At a charge of −1 the extra electrons spread widely from each of the search's usual starting structures that settled in PBEsol, whose conduction band lies too low. So four distorted starting structures were relaxed again at a k-point where that band lies 1.10 eV higher. The lowest structure that kept those electrons localised was relaxed in r²SCAN at the usual k-point, and kept them there too.", "These further numbers aren't settled. A state at a charge of 0 isn't counted, since some of the charge is in a band. If it is counted, then by HSE06's own states, at +1 and 0, (+1/0) lies 0.61 eV inside the conduction band. The energy of so spread an electron depends on the cell. At its one k-point, the perfect crystal's lowest empty level lies 0.95 eV above the conduction-band bottom, and the electron gains up to 0.12 eV by exchange with itself.", "A shallow level's depth isn't the hybrid's own, since the model takes its mass and permittivity from the study in r²SCAN. HSE06 often makes so wide a gap too narrow, by a few tenths of an eV or, in the widest, by over 2 eV, so levels may lie further from one edge or both than is given, and one just inside the true gap may be missed.", "Another form of this crystal is 5 meV per atom lower, so this one may be unstable to a distortion that this supercell can't hold."]}, "run_times": {"this_property": ["Our DFT code, r²SCAN single point (8 atoms, 54 k-points): 10 s on 4 vCPUs (AMD EPYC).", "Our DFT code, HSE06 single point (8 atoms, 54 k-points): 39 s on 16 vCPUs (AMD EPYC).", "Our DFT code, r²SCAN single point with band energies (8 atoms, 108 k-points, bands at 4 k-points): 12 s on 4 vCPUs (AMD EPYC).", "Our DFT code, r²SCAN DFPT Γ-point phonons, permittivity and Born charges with their ground state (8 atoms, 90 k-points, further k-points of its own for the field's response): 36 s on 16 vCPUs (AMD EPYC).", "pydefect, finite-size charge corrections, 13 runs: 2 to 3 s each on 4 vCPUs (Intel Xeon), summing to 29 s.", "Its runs, timed or not, include those on the perfect crystal, and the semilocal search for the defect's structures."]}}